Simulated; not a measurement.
{"formula": "Y2ZrCo9", "space_group": "R-3m", "property": "relaxed structure and formation energy", "method": {"name": "r²SCAN", "program": "dft", "known_error": "On magnetic metals in our tests, it missed measured formation enthalpies by 0.08 eV per atom and volumes by 2% on average. Its competing phases and elements may have used any of our builds. Put on one zero, their energies agreed within 0.13 meV per atom in nine of ten, but about one magnetic run in fifty ended in another state."}, "notes": ["A learned potential took the relaxation's first steps, and DFT finished it. No distortion of lower symmetry was looked for, except any that an order of spins or orbitals brings, so the crystal may be unstable against one.", "The hull is built from a list of measured and predicted phases of these elements, in the same method. Most of those were relaxed by a learned potential and then loosely by DFT, which in a few left the potential's cell as it was.", "In our tests the cohesive energies of 22 transition metals missed by 0.4 eV per atom on average, and a compound carries its elements' errors in proportion.", "The states at the Fermi level are averaged over about 0.1 eV.", "A label such as Co1 counts that element's sites, in the structure's order.", "The formation energy is relative to hcp Y (ferromagnetic in r²SCAN, unlike the real metal; the moments lower that metal by about 40 meV per Y atom), ω-Zr (lower in r²SCAN than its usual form) and ferromagnetic fcc Co (lower in r²SCAN than its usual form).", "Our list of phases has no other structure of this formula, so none was compared.", "r²SCAN puts the magnetic metals Cr, Fe and Co too low in energy beside many of their compounds, so one that has been made can seem unstable, most of all where that element is among its competing phases. In our tests, the formation energies of CoSb, Co₂P, Zr₂Co, HfCo₂, FeGe, FeSi and Cr₃Si lay about 0.1 to 0.2 eV per atom above measured ones, but those of Pt's alloys with Cr or Fe (CrPt₃, FePt, FePt₃ and Fe₃Pt) lay about as far below.", "r²SCAN can give a metal moments that are too large, or that the real one lacks, and can choose the wrong order."], "values": {"formation_energy_eV_per_atom": -0.075, "energy_above_hull_meV_per_atom": 87, "cohesive_energy_eV_per_atom": 4.78, "band_gap_eV": 0.0, "states_at_fermi_level_per_eV_per_atom": 1.14, "unenhanced_sommerfeld_coefficient_mJ_per_K2_per_mol_of_atoms": 2.68, "density_g_per_cm3": 7.81, "volume_Å3_per_atom": 14.17, "magnetic_order": "ferromagnetic", "kind_of_order_is_decided_in_this_method": true, "net_moment_μB_per_formula_unit": 11.83, "dimensions_of_bonding": 3, "is_polar": false, "nearest_neighbours_Å": {"Co–Co": 2.36, "Zr–Co": 2.84, "Y–Co": 2.88}, "neighbours": {"Y": "12 Co (6 at 2.88, 3 at 2.91 and 3 at 3.10 Å), 3 Y at 3.10 Å and 1 Zr at 3.43 Å", "Zr": "18 Co (6 at 2.84 and 12 at 3.13 Å) and 2 Y at 3.43 Å", "Co1": "6 Co at 2.52 Å and 6 Y at 2.91 Å [icosahedron]", "Co2": "9 Co (3 at 2.36, 3 at 2.46 and 3 at 2.85 Å) and 3 Zr at 2.84 Å", "Co3": "7 Co at 2.36 to 2.53 Å, 3 Y (2 at 2.88 and 1 at 3.10 Å) and 2 Zr at 3.13 Å [icosahedron]"}, "lowest_mixture_of_other_formulas": [{"formula": "Y3Co8", "space_group": "Im-3m", "share_of_atoms": 0.611, "formation_energy_eV_per_atom": -0.14, "structure_is_by_analogy": true}, {"formula": "Zr6Co23", "space_group": "Fm-3m", "share_of_atoms": 0.379, "formation_energy_eV_per_atom": -0.195, "structure_is_from": "the Materials Project"}, {"formula": "ZrCo", "space_group": "Pm-3m", "share_of_atoms": 0.01, "formation_energy_eV_per_atom": -0.318, "structure_is_from": "the Materials Project"}], "energy_above_that_mixture_meV_per_atom": 87}, "structure": {"cell": {"a": 4.92, "c": 24.335}, "sites": [["Y", "6c", 0, 0, 0.141], ["Zr", "3a", 0, 0, 0], ["Co", "3b", 0, 0, 0.5], ["Co", "6c", 0, 0, 0.3294], ["Co", "18h", 0.1714, 0.8286, 0.2535]], "relaxed_in": "r²SCAN", "before_relaxation": {"source": "a calculated one from the Alexandria database", "space_group": "R-3m", "cell": {"a": 4.898, "c": 24.51}, "sites": [["Y", "6c", 0, 0, 0.1389], ["Zr", "3a", 0, 0, 0], ["Co", "3b", 0, 0, 0.5], ["Co", "6c", 0, 0, 0.3342], ["Co", "18h", 0.1662, 0.8338, 0.2536]]}}, "run_times": {"relaxation_and_ground_state": ["The learned potential PET-OMat, first guess at the structure, which DFT may not use (12 atoms): 7 s on 4 vCPUs (Intel Xeon).", "r²SCAN single point, 2 runs (12 atoms, spin-polarised): 38 s (196 k-points, light settings) and 47 s (64 k-points) on 4 vCPUs.", "r²SCAN relaxation, 7 runs (spin-polarised): from 21 s (12 atoms, 256 k-points, 10 steps) to 56 s (12 atoms, 256 k-points, 7 steps) on 16 vCPUs, summing to 4.7 min.", "r²SCAN single point, 9 runs (12 atoms): from 9 s (196 k-points, light settings) to 37 s (196 k-points, spin-polarised, light settings) on 4 vCPUs, summing to 3.4 min.", "r²SCAN single point, 11 runs (spin-polarised): from 13 s (24 atoms, 98 k-points, light settings) to 46 s (24 atoms, 256 k-points) on 16 vCPUs, summing to 4.5 min.", "r²SCAN single point with band energies (12 atoms, 512 k-points, bands at 150 k-points, spin-polarised): 25 s on 16 vCPUs (Intel Xeon).", "Together these used 2.9 vCPU-hours."]}}